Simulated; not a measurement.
{"formula": "CaZr(SO4)3", "space_group": "R3c", "property": "point defect", "of": {"defect": "Zr on Ca's site"}, "method": {"name": "HSE06 supercell at one k-point, with the atoms held where r²SCAN left them after a search in PBEsol, and corrected for its size", "program": "VASP 6.6.1, with our DFT code for the band gap and the permittivities, and pydefect 0.10.1 for the correction"}, "notes": ["Charges from +2 to 0 were calculated, in a supercell of 102 atoms whose images lie 9.4 Å apart. There, at one mean-value k-point, away from Γ, VASP relaxed ten defect structures with PBEsol, and then, with r²SCAN, the best at each charge that the defect held. A relaxation stops, often at its first step in the second functional, once it is predicted to gain under 4 meV more in the first or 8 meV in the second, and that gain is counted. One that runs out of steps may have up to 50 meV left. The size correction (after Kumagai and Oba) uses a static permittivity of 7.2 to 7.4 by axis.", "Where Zr has a partly filled d or f shell, its levels are less sure, since its structures and spins come from semilocal functionals, and a hybrid too can misplace such a shell.", "Each charge's spin was chosen at a k-point that splits degenerate levels, and in PBEsol unless another came close there, so a higher one may be the true one. Only the nearest neighbours are listed, so longer bonds may be left out.", "The remaining notes are on the crystal's structure and ground state.", "The gap in r²SCAN is typically 20 to 30% too narrow, by our tests."], "caution": "Some of these results are doubtful; see the notes after them.", "values": {"host_band_gap_eV": 5.9, "stable_charges": [2, 1, 0], "further_charges_may_be_stable": true, "transition_levels": [{"charges": "+2/+1", "above_valence_band_eV": 4.47, "below_conduction_band_eV": 1.43}, {"charges": "+1/0", "above_valence_band_eV": null, "below_conduction_band_eV": null}]}, "structure": {"cell": {"a": 8.993, "c": 23.618}, "sites": [["Ca", "6a", 0, 0, -0.0044], ["Zr", "6a", 0, 0, 0.2075], ["S", "18b", 0.0682, 0.3731, 0.2728], ["O", "18b", 0.0283, 0.2073, 0.5582], ["O", "18b", 0.0747, 0.2132, 0.2585], ["O", "18b", 0.0958, 0.4373, 0.6237], ["O", "18b", 0.1906, 0.4527, 0.3218]], "relaxed_in": "r²SCAN", "starting_structure": "a calculated one from the Materials Project"}, "ground_state": {"method": "r²SCAN", "program": "our DFT code", "energy_above_hull_meV_per_atom": 2, "magnetic_order": "none"}, "notes_on_the_results": {"notes": ["VASP then ran HSE06 on two of the defect's structures and on the perfect cell, with the atoms held. Those are the states that were stable in r²SCAN or might become so, with any other spin that lay lowest in PBEsol but that neither of the two could hold, and the hybrid hasn't tested any other charge. The valence-band top is the perfect cell's highest level, moved by r²SCAN's step from its k-point to the true top, and the gap of 5.9 eV is HSE06's by our DFT code.", "As the Fermi level rises through the gap, the defect's charge goes from +2 to +1, then 0. (+2/+1) lies 4.47 eV above the valence-band top and 1.43 eV below the conduction-band bottom. (+1/0) isn't settled: at a charge of 0, a further electron may well be held like the one before it, but this method can't show by how much. It isn't known whether the defect can turn negative.", "Counting from the valence-band top, the study from r²SCAN's energies, in the same gap, has (+2/+1) at 3.68 eV; (+1/0) not settled. That study's energy at a charge of +1 isn't plain r²SCAN's, whose self-interaction tends to spread a carrier. The trapped electron's energy is taken from its orbital, as calculated in the same structure without that carrier. Not all of that study's levels are settled.", "At a charge of +2, it has 6 O at 2.08 Å, where Ca had 6 O at 2.29 Å. At a charge of +1, with one unpaired electron and 94% of the atoms' spin on one Zr, it has 6 O at 2.14 to 2.21 Å, where Ca had 6 O at 2.29 Å.", "With self-interaction taken out, the study in r²SCAN traps an electron 2.23 eV from the conduction-band bottom, at a charge of +1. Methods can differ by half an eV or more on such a carrier, even on one structure.", "HSE06 often makes so wide a gap too narrow, by a few tenths of an eV or, in the widest, by over 2 eV, so levels may lie further from one edge or both than is given, and one just inside the true gap may be missed."], "on_the_method": {"known_error": "This sort of defect wasn't checked systematically, but donors' levels deeper than 0.1 eV were 0.3 eV from measured ones on average, and anion vacancies' 0.5 eV."}}, "run_times": {"this_property": ["Our DFT code, r²SCAN single point (34 atoms, 16 k-points): 9 s on 4 vCPUs (AMD EPYC).", "Our DFT code, HSE06 single point (34 atoms, 16 k-points): 2.1 min on 16 vCPUs (Intel Xeon).", "Our DFT code, r²SCAN single point with band energies (34 atoms, 50 k-points, bands at 4 k-points): 22 s on 16 vCPUs (Intel Xeon).", "Our DFT code, r²SCAN DFPT Γ-point phonons, permittivity and Born charges with their ground state (34 atoms, 16 k-points, further k-points of its own for the field's response): 83 s on 16 vCPUs (AMD EPYC).", "pydefect, finite-size charge corrections, 17 runs: 2 to 10 s each on 4 vCPUs (AMD EPYC), summing to 59 s.", "Its runs, timed or not, include those on the perfect crystal, and the semilocal search for the defect's structures."]}}